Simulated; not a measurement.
{"formula": "CsSbH2Cl8", "space_group": "P-1", "property": "point defect", "of": {"defect": "Mo on Sb's site"}, "method": {"name": "HSE06 supercell at one k-point, with the atoms held where r²SCAN+rVV10 left them after a search in PBEsol, and corrected for its size", "program": "VASP 6.6.1, with our DFT code for the band gap and the permittivities, and pydefect 0.10.1 for the correction"}, "notes": ["Charges from +1 to −3 were calculated, in a supercell of 48 atoms whose images lie 10.8 Å apart. There, at one mean-value k-point, away from Γ, VASP relaxed 22 defect structures with PBEsol, and then, with r²SCAN+rVV10, the best at each charge that the defect held. A relaxation stops, often at its first step in the second functional, once it is predicted to gain under 4 meV more in the first or 8 meV in the second, and that gain is counted. One that runs out of steps may have up to 50 meV left. The size correction (after Kumagai and Oba) uses a static permittivity of 4.1 to 5.5 by axis.", "Where Mo has a partly filled d or f shell, its levels are less sure, since its structures and spins come from semilocal functionals, and a hybrid too can misplace such a shell.", "Each charge's spin was chosen at a k-point that splits degenerate levels, and in PBEsol unless another came close there, so a higher one may be the true one. Only the nearest neighbours are listed, so longer bonds may be left out.", "The remaining notes are on the crystal's structure and ground state.", "The gap of a halide in r²SCAN+rVV10 is typically 25 to 35% too narrow, by our tests."], "caution": "Some of these results are doubtful; see the notes after them.", "structure": {"cell": {"a": 6.291, "b": 6.366, "c": 8.009, "alpha": 75.46, "beta": 82.4, "gamma": 81.78}, "sites": [["Cs", "1a", 0, 0, 0], ["Sb", "1g", 0, 0.5, 0.5], ["H", "2i", 0.3918, 0.1917, 0.2722], ["Cl", "2i", 0.1089, 0.5453, 0.7629], ["Cl", "2i", 0.2154, 0.1492, 0.5417], ["Cl", "2i", 0.3016, 0.6706, 0.3413], ["Cl", "2i", 0.4527, 0.2182, 0.1073]], "relaxed_in": "r²SCAN+rVV10", "starting_structure": "a calculated one from the Alexandria database"}, "values": {"host_band_gap_eV": 3.4, "stable_charges": [1, 0, -1], "transition_levels": [{"charges": "+1/0", "above_valence_band_eV": 0.97, "below_conduction_band_eV": 2.43}, {"charges": "0/-1", "above_valence_band_eV": 2.72, "below_conduction_band_eV": 0.67}]}, "ground_state": {"method": "r²SCAN+rVV10", "program": "our DFT code", "energy_above_hull_meV_per_atom": 10, "magnetic_order": "none"}, "notes_on_the_results": {"notes": ["VASP then ran HSE06 on three of the defect's structures and on the perfect cell, with the atoms held. Those are the states that were stable in r²SCAN or might become so, with any other spin that lay lowest in PBEsol but that neither of the two could hold, and the hybrid hasn't tested any other charge. The valence-band top is the perfect cell's highest level, moved by r²SCAN's step from its k-point to the true top, and the gap of 3.4 eV is HSE06's by our DFT code. These values leave out spin–orbit coupling, which hardly changes the ground state's gap.", "As the Fermi level rises through the gap, the defect's charge goes from +1 to 0, then −1. (+1/0) lies 0.97 eV above the valence-band top and 2.43 eV below the conduction-band bottom. (0/−1) lies 2.72 eV above the valence-band top and 0.67 eV below the conduction-band bottom.", "Counting from the valence-band top, the study from r²SCAN+rVV10's energies, in the same gap, has (+1/0) at 1.29 eV; (0/−1) at 2.91 eV.", "At a charge of +1, it has 6 Cl at 2.29 to 2.32 Å, where Sb had 6 Cl at 2.38 to 2.41 Å. At a charge of 0, with one unpaired electron and 93% of the atoms' spin on one Mo, it has 6 Cl at 2.31 to 2.37 Å, where Sb had 6 Cl at 2.38 to 2.41 Å. At a charge of −1, with two unpaired electrons and 97% of the atoms' spin on one Mo, it has 6 Cl at 2.36 to 2.43 Å, where Sb had 6 Cl at 2.38 to 2.41 Å.", "In the study in r²SCAN, the last electron at a charge of −1 is bound hardly more deeply, if at all, than one that traps itself in the perfect crystal, which gains 0.70 eV with its self-interaction avoided. So it may belong or pass to the host, and that charge may not be stable. HSE06 often makes so wide a gap too narrow, by a few tenths of an eV or, in the widest, by over 2 eV, so levels may lie further from one edge or both than is given, and one just inside the true gap may be missed."], "on_the_method": {"known_error": "Twenty donors' levels were 0.13 eV from measured ones on average, but the eight deeper than 0.1 eV were 0.3 off and the worst 1.2."}}, "run_times": {"this_property": ["Our DFT code, r²SCAN single point (12 atoms, 45 k-points): 7 s on 4 vCPUs (AMD EPYC).", "Our DFT code, r²SCAN single point (12 atoms, 144 k-points): 7 s on 16 vCPUs (AMD EPYC).", "Our DFT code, r²SCAN single point with band energies, 2 runs (12 atoms, 45 k-points): 6 s (bands at 145 k-points) and 8 s (bands at 67 k-points) on 16 vCPUs.", "Our DFT code, r²SCAN single point with band energies, 2 runs (12 atoms): 24 s (45 k-points, bands at 30 k-points) and 31 s (75 k-points, bands at 4 k-points) on 4 vCPUs (Intel Xeon).", "Our DFT code, HSE06 single point with band energies (12 atoms, 45 k-points, bands at 6 k-points): 2.8 min on 16 vCPUs (Intel Xeon).", "Our DFT code, r²SCAN DFPT Γ-point phonons, permittivity and Born charges with their ground state (12 atoms, 60 k-points, further k-points of its own for the field's response): 40 s on 16 vCPUs (AMD EPYC).", "pydefect, finite-size charge corrections, 25 runs: 2 to 3 s each on 4 vCPUs (AMD EPYC), summing to 62 s.", "Its runs, timed or not, include those on the perfect crystal, and the semilocal search for the defect's structures."]}}